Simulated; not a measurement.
{"formula": "Zr3Fe8Cu", "space_group": "R3m", "property": "orbital make-up of the electronic states", "method": {"name": "r²SCAN, with Löwdin's projections of the states", "program": "our DFT code", "known_error": "In our tests on 61 crystals, our DFT code and VASP agreed within 0.05 eV on a centre and 1 point on a share nine times in ten, but another choice of orbitals often changes a share by 10 to 60% of itself, and typically moves a centre by 0.1 eV, or by 0.3 for an early metal's d and 0.7 for a metal's p."}, "notes": ["Our DFT code projects the states on free atoms' orbitals, made orthogonal by Löwdin's method, and our own script averages over energy, so counts and shares are approximate.", "A shell's centre is the mean energy of the middle 80% of its filled states, over all its element's atoms, and its marks are the means around their 10% and 90% points. Its count includes its share of the bonds, so a formally empty shell has one too.", "Energies are from the Fermi level, and states are counted down to −12 eV, or −17 for Zr 4d. A shell may have gaps between its marks, so its centre is a mean and needn't be a level. Weight in a distant band can pull a mark far out, and the centre too.", "Densities of states are of both spins, and are converged to about 5%, except beside narrow peaks and in dips. Those at the Fermi level are averaged over about 0.1 eV, so beside a steep edge they take in its tail.", "The rest of the states lies in shells that aren't named, such as most elements' outer s, or in no orbital, as between the atoms. Most metals' empty p shells aren't projected on, so their neighbours' counts and shares take in part of that weight.", "The remaining notes are on the crystal's structure and ground state.", "r²SCAN puts the magnetic metals Cr, Fe and Co too low in energy beside many of their compounds, so one that has been made can seem unstable, most of all where that element is among its competing phases.", "r²SCAN can give a metal moments that are too large, or that the real one lacks, and can choose the wrong order."], "structure": {"cell": {"a": 4.937, "c": 24.204}, "sites": [["Zr", "3a", 0, 0, 0], ["Zr", "3a", 0, 0, 0.1287], ["Zr", "3a", 0, 0, 0.5104], ["Fe", "3a", 0, 0, 0.3164], ["Fe", "3a", 0, 0, 0.8159], ["Fe", "9b", 0.1663, 0.8337, 0.3988], ["Fe", "9b", 0.1672, 0.8328, 0.9004], ["Cu", "3a", 0, 0, 0.6309]], "relaxed_in": "r²SCAN", "starting_structure": "a calculated one, made by putting other elements into a structure from the Materials Project or the Crystallography Open Database and relaxing it with the learned potential PET-OMat"}, "values": {"filled_shells": {"Zr 4d": {"electrons_per_atom": 3.2, "centre_eV": -2.37, "lower_mark_eV": -4.5, "upper_mark_eV": -0.7}, "Fe 3d": {"electrons_per_atom": 6.8, "centre_eV": -2.43, "lower_mark_eV": -4.2, "upper_mark_eV": -0.8}, "Cu 3d": {"electrons_per_atom": 9.7, "centre_eV": -2.9, "lower_mark_eV": -3.8, "upper_mark_eV": -1.9}}, "states_at_the_fermi_level_per_eV_per_atom": 0.7, "mean_states_per_eV_per_atom_in_ranges_from_the_fermi_level": {"−1.5 to 0 eV": 1.13, "−0.3 to 0 eV": 0.57, "0 to 0.3 eV": 0.72, "0 to 1.5 eV": 0.84}, "shares_at_the_fermi_level_percent": {"Fe 3d": 55, "Zr 4d": 23, "Cu 3d": 3, "the rest": 18}, "states_at_the_fermi_level_per_eV_per_atom_of_its_element": {"Zr 4d": 0.66, "Fe 3d": 0.58, "Cu 3d": 0.23}}, "ground_state": {"method": "r²SCAN", "program": "our DFT code", "energy_above_hull_meV_per_atom": 73, "magnetic_order": "ferrimagnetic"}, "notes_on_the_results": {"notes": ["Within 1.5 eV of the Fermi level the density of states, per eV and atom and averaged over about 0.1 eV, is highest (1.79) at −1.25 eV. Within 1.5 eV of the Fermi level it is lowest (0.51) at −0.20 eV."]}, "run_times": {"this_property": ["Our DFT code, r²SCAN single point with density of states (12 atoms, 9×9×9 k-mesh, 16×16×16 k-mesh for the density of states, spin-polarised): 4.6 min on 16 vCPUs (AMD EPYC)."]}}